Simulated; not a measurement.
{"property": "formation energy and charge levels of a defect in a 2D semiconductor or insulator", "host": "monolayer SnSe (puckered)", "formula": "SnSe", "defect": "As on a site of Se", "symbol": "As_Se", "series": ["Atoms on a site of Se, in monolayer SnSe, with what is put in changing", "Monolayers with As on the site of an anion, with the host changing"], "method": "Plane-wave PAW DFT in our DFT code, on a free-standing monolayer that repeats only in its plane, with no symmetry and no vibrations. r²SCAN+rVV10 made 79 rough relaxations in a cell of 48 sites at one k-point, from different sites, remade bonds, random moves and net spins, and from the lowest neutral shapes among 120 relaxations in a learned potential. The search had no starts from the learned potential PET-MAD. In 3,051 other cases its starts gave a neutral form over 0.1 eV (4% of a typical gap) below the other first starts' in 1.0%, and such a form of another defect in 2.4%. That test covered only neutral states. r²SCAN+rVV10 relaxed the lowest few at each charge in the main cell of 100 sites at Γ, and HSE06, which has no dispersion here, relaxed the lowest few of those, and each charge's shape at the next. r²SCAN+rVV10 also tried HSE06's lowest. rev-vdW-DF2 relaxed only r²SCAN+rVV10's lowest, or failing that HSE06's. Each of these three functionals has its own lattice, which is held. Forces were brought under 0.025 eV/Å. The charges from −2 to +2 were tried. The screened hybrid is a single point on HSE06's structure. It is r²SCAN with a share of exact exchange that follows the sheet's calculated screening, from 7% at short range to 100% at long range. Spin–orbit coupling is only in the values that name it, which are single points with any moment along the normal. Each listed charge's lowest state in the main cell was tested by our DFT code's search for lower electronic states. A charged cell is corrected to a lone defect by our own form of the dielectric-slab correction (after Komsa and others, Phys. Rev. X 4, 031044), with r²SCAN+rVV10's static polarisabilities and the far atoms' potentials.", "lab_check_and_known_error": "This kind missed its lab check for levels, sites and ionisation energies, and passed it for the type of doping. The levels were measured by tunnelling in Mo and W dichalcogenides on substrates, while these sheets are free, and are themselves uncertain by 0.1 to 0.35 eV. With spin–orbit shifts added, HSE06's one-electron levels missed 21 measured depths by 0.30 eV on average (14% of the gap, against a mark of 10%), mostly by being shallower, and ordered 87% of clearly different pairs rightly. Its charge transition levels missed 12 by 0.29 eV (15%), the screened hybrid's by 0.27 (14%), and both ordered only 55% rightly. HSE06 had the measured type of doping in 24 of 26 cases, and the site, shape or spin in 10 of 14, some of them measured on thicker crystals, and two hosts' ionisation energies missed by 3% on average. Before doubtful measurements were set aside those were 25 of 29, 10 of 15 and, for three hosts, 6%. No formation energy was checked against a measurement. In r²SCAN+rVV10, and mostly in Mo and W dichalcogenides, a cell about twice as large moved formation energies and levels by 0.02 eV on average (under 1% of the mean energy or gap), though a shallow carrier's can move by 0.2. In that functional VASP repeated 49 formation energies to 0.02 eV on average (0.7% of their mean size), and 99 levels to under 0.01 eV (0.3% of the gap). In 59 cases from across this kind, a search with three times the starts found an HSE06 state that was over 0.1 eV lower (4% of a typical gap) at 10 of 195 charges, by up to 0.85 eV, though at none in a Mo or W dichalcogenide.", "definitions": "A defect counts as named while its guests stay near their sites and no other atom leaves its own by most of a bond. Other defects of the same atoms, such as swaps, weren't searched in full. Charge transition levels are thermodynamic, between the lowest shapes and spins found at each charge, and include the weakly screened energy of charging a sheet in vacuum. Of the band gaps, only the screened hybrid's and G₀W₀'s have that energy too, so a level just beyond another method's edge (a negative depth) can be inside a free sheet's gap. The screened hybrid's depths can be a few tenths of an eV too large, as its gap is mostly wider than G₀W₀'s and lacks spin–orbit coupling. A substrate or a dielectric would narrow the gap, and make donors and acceptors shallower. A carrier spreads over the cell if its mean weight on the outer half of the atoms is over 60% of that on all. A charge that is only such a carrier isn't counted, and a method that doesn't hold a charge has no value for its levels. A defect that is positive at mid-gap acts as a donor, and one that is negative as an acceptor, while a neutral one may still be a deep trap. There two charges are given where a level lies within 0.1 eV, and a neutral defect's spread carrier counts as given up. The screening length is 2π times the in-plane polarisability. One-electron levels are Kohn–Sham eigenvalues above that method's valence band, aligned by the far atoms with no charge correction. They're among the ten bands on either side of the last filled one, less those that spread over the cell. Without spin or spin–orbit coupling each holds two electrons. HSE06's solid reservoirs have r²SCAN+rVV10's cells, which are scaled to its own minimum unless they hold layers, chains or molecules. In a limit that is rich in one of the host's elements, the monolayer sets the other's, and no further compound is considered. A method in which the monolayer is unstable against its elements has no such limits. Heights count from the bent sheet, and nearest atoms are in Å from the defect's middle, with z along the normal. Moments are Hirshfeld's. A small v is a vacancy.", "notes": ["At the charge +2, r²SCAN+rVV10 didn't hold a further hole at the defect.", "At the charge -2, r²SCAN+rVV10 didn't hold a further electron at the defect."], "host_values": {"lattice_constants_Å": {"HSE06": [4.196, 4.51], "r²SCAN+rVV10": [4.168, 4.492], "rev-vdW-DF2": [4.267, 4.393]}, "bonds_in_HSE06_Å": {"Sn–Se": [2.69, 2.82]}, "band_gap_eV": {"HSE06": 1.6, "screened hybrid": 2.19, "r²SCAN+rVV10": 1.39, "rev-vdW-DF2": 1.01, "r²SCAN+rVV10 with spin–orbit coupling": 1.3, "G₀W₀ from r²SCAN, on HSE06's structure": 2.22}, "valence_band_from_the_vacuum_eV": {"HSE06": -4.77, "screened hybrid": -5.08, "r²SCAN+rVV10": -4.65, "rev-vdW-DF2": -4.53, "r²SCAN+rVV10 with spin–orbit coupling": -4.64}, "static_screening_length_in_r²SCAN+rVV10_Å": 116.7, "carriers_trapped_by_the_perfect_sheet": {"about": "In the same cells and methods, the sheet with no defect was searched for a pair of holes or of electrons that traps itself, from joined atoms and broken bonds, and in HSE06 for a single carrier, from a few distortions. A positive depth means that they are lower trapped than in the band, and a negative one that the state is metastable. No barrier to trapping was calculated, and none of this was checked against a measurement.", "states": [{"carriers": "two electrons", "structure_in_HSE06": "Of the host's atoms, these have drawn together: Se–Sn from 3.37 to 2.87 Å, Se–Sn from 3.37 to 2.95 Å and Sn–Sn from 4.20 to 3.13 Å. Of the host's atoms, these have drawn apart: Se–Sn from 2.82 to 3.43 Å (×2). The sheet bends by 0.4 Å across the cell.", "transition": "(0/-2)", "below_the_conduction_band_eV": {"HSE06": -0.22, "screened hybrid": 0.1, "r²SCAN+rVV10": -0.31}}]}, "formation_energy_eV_per_formula_unit": {"HSE06": -0.79, "r²SCAN+rVV10": -0.65, "rev-vdW-DF2": -0.69}}, "formation_energy_when_neutral_eV": {"caution": "Some of these results are doubtful; see the notes after them.", "from solid As (R-3m) and solid Se (P3_121)": {"HSE06": 1.65, "r²SCAN+rVV10": 1.56, "rev-vdW-DF2": 1.39}, "on the two limits": "They are lower bounds, since a guest's own compounds with the host's elements may form first, which can raise them by several eV.", "Sn-rich, with As from solid As (R-3m)": {"HSE06": 0.86, "r²SCAN+rVV10": 0.91, "rev-vdW-DF2": 0.7}, "Se-rich, with As from solid As (R-3m)": {"HSE06": 1.65, "r²SCAN+rVV10": 1.56, "rev-vdW-DF2": 1.39}, "notes_on_the_results": {"caution": ["The defect overlaps its images, so this value depends on the cell's size. In r²SCAN+rVV10 it moves by +0.19 eV from Γ to the zone's boundary. In r²SCAN+rVV10 and rev-vdW-DF2 a carrier spreads over the cell, unlike in HSE06."]}}, "charge_with_the_Fermi_level_at_mid_gap": {"HSE06": "-1", "screened hybrid": "-1", "r²SCAN+rVV10": "-1", "rev-vdW-DF2": "-1"}, "charges_stable_within_the_gap": {"HSE06": [1, 0, -1], "screened hybrid": [1, 0, -1]}, "charge_transition_levels": [{"transition": "(+1/0)", "caution": "Some of these results are doubtful; see the notes after them.", "from_the_vacuum_eV": {"HSE06": -4.56, "screened hybrid": -4.64, "r²SCAN+rVV10": -4.73, "r²SCAN+rVV10 with spin–orbit coupling": -4.74}, "above_the_valence_band_eV": {"HSE06": 0.21, "screened hybrid": 0.44, "r²SCAN+rVV10": -0.07, "r²SCAN+rVV10 with spin–orbit coupling": -0.09}, "below_the_conduction_band_eV": {"HSE06": 1.39, "screened hybrid": 1.75, "r²SCAN+rVV10": 1.46, "r²SCAN+rVV10 with spin–orbit coupling": 1.39}, "notes_on_the_results": {"caution": ["The defect overlaps its images, so this value depends on the cell's size. In r²SCAN+rVV10 it moves by +0.14 eV from Γ to the zone's boundary. In r²SCAN+rVV10 and r²SCAN+rVV10 with spin–orbit coupling a carrier spreads over the cell, unlike in HSE06. At the charge +1 the carrier is lower when spread over the cell in r²SCAN+rVV10, where a higher state that holds it is counted."]}}, {"transition": "(0/-1)", "caution": "Some of these results are doubtful; see the notes after them.", "from_the_vacuum_eV": {"HSE06": -4.37, "screened hybrid": -4.46, "r²SCAN+rVV10": -4.32, "rev-vdW-DF2": -4.26, "r²SCAN+rVV10 with spin–orbit coupling": -4.33}, "above_the_valence_band_eV": {"HSE06": 0.4, "screened hybrid": 0.63, "r²SCAN+rVV10": 0.33, "rev-vdW-DF2": 0.28, "r²SCAN+rVV10 with spin–orbit coupling": 0.32}, "below_the_conduction_band_eV": {"HSE06": 1.2, "screened hybrid": 1.56, "r²SCAN+rVV10": 1.05, "rev-vdW-DF2": 0.73, "r²SCAN+rVV10 with spin–orbit coupling": 0.98}, "notes_on_the_results": {"caution": ["The defect overlaps its images, so this value depends on the cell's size. In r²SCAN+rVV10 it moves by -0.18 eV from Γ to the zone's boundary. In r²SCAN+rVV10, rev-vdW-DF2 and r²SCAN+rVV10 with spin–orbit coupling a carrier spreads over the cell, unlike in HSE06."]}}], "agreement_of_the_methods": "HSE06, r²SCAN+rVV10 and rev-vdW-DF2 agree on the sign of the formation energy from the elements, and span 0.26 eV, or 16% of the largest. HSE06, screened hybrid, r²SCAN+rVV10 and rev-vdW-DF2 agree on its charge at mid-gap. From the vacuum, the 3 functionals' (+1/0) levels span 0.17 eV, or 11% of HSE06's gap. From the vacuum, the 4 functionals' (0/-1) levels span 0.20 eV, or 13% of HSE06's gap.", "states": [{"charge": 1, "method": "HSE06", "net_spin_μB": 0, "structure": "One As lies 0.23 Å outwards and 0.19 Å sideways from a site of Se, with 3 Sn at 2.61, 2.79 and 2.82 Å. Around a taken site of Se, Sn–Sn has closed from 4.20 to 3.63 Å. Of the host's atoms, these have drawn together: Se–Sn from 3.37 to 2.64 Å and Se–Sn from 3.37 to 2.85 Å. Of the host's atoms, these have drawn apart: Se–Sn from 2.82 to 4.11 Å. The sheet bends by 0.3 Å across the cell.", "Bader_charges_e": ["As -0.71"], "one_electron_levels_in_the_gap_eV": {"HSE06": ["1.24: empty, 48% on Sn, 40% on Se, 13% on As"], "r²SCAN+rVV10 with spin–orbit coupling": ["0.75 (×2): empty"]}, "charge_correction_eV": 0.41, "nearest_atoms": ["As 0.00 0.00 1.30", "Sn 1.98 1.57 0.64", "Sn -0.17 -0.50 -1.44", "Sn -2.18 1.79 1.32", "Sn 1.93 -2.71 1.32", "Sn -2.23 -2.76 1.38", "Se -2.23 -2.40 -1.26", "Se 4.02 -0.07 0.99", "Se 1.96 -2.41 -1.37", "Se -2.29 2.16 -1.39", "Se -4.28 -0.12 1.18"], "next_states_found": [{"higher_by_eV": {"HSE06": 0.03}, "net_spin_μB": 0, "structure": "One As lies 0.29 Å outwards and 0.68 Å sideways from a site of Se, with 3 Sn at 2.61 and 2.80 (×2) Å. From it, that site's other neighbours are 1 Sn at 3.73 Å. Of the host's atoms, these have drawn together: Se–Sn from 3.37 to 2.91 Å. The sheet bends by 0.3 Å across the cell."}, {"higher_by_eV": {"HSE06": 0.1}, "net_spin_μB": 0, "structure": "One As lies 0.26 Å outwards and 0.12 Å sideways from a site of Se, with 3 Sn at 2.78 Å. The sheet bends by 0.2 Å across the cell."}]}, {"charge": 0, "method": "HSE06", "net_spin_μB": 1, "structure": "One As lies 0.19 Å outwards and 0.15 Å sideways from a site of Se, with 3 Sn at 2.72 and 2.77 (×2) Å.", "largest_moments_μB": ["As 0.14", "Sn 0.07", "Sn 0.06"], "Bader_charges_e": ["As -0.86"], "one_electron_levels_in_the_gap_eV": {"HSE06": ["0.38: down, empty, 47% on Se, 41% on Sn, 12% on As"], "r²SCAN+rVV10 with spin–orbit coupling": []}, "nearest_atoms": ["As 0.00 0.00 1.33", "Sn -0.01 -0.20 -1.39", "Sn -2.02 1.90 1.26", "Sn 2.02 1.90 1.28", "Sn 2.02 -2.39 1.21", "Sn -2.04 -2.39 1.23", "Se 2.09 2.39 -1.39", "Se -2.10 2.38 -1.41", "Se -2.13 -2.14 -1.44", "Se 2.11 -2.14 -1.46", "Se -4.17 0.11 1.17", "Se 4.16 0.11 1.17"]}, {"charge": -1, "method": "HSE06", "net_spin_μB": 0, "structure": "One As lies 0.10 Å outwards and 0.18 Å sideways from a site of Se, with 5 Sn at 2.68, 2.76 (×2) and 3.09 (×2) Å.", "Bader_charges_e": ["As -0.98"], "one_electron_levels_in_the_gap_eV": {"HSE06": [], "r²SCAN+rVV10 with spin–orbit coupling": []}, "charge_correction_eV": 0.45, "nearest_atoms": ["As 0.00 0.00 1.34", "Sn 0.00 -0.19 -1.34", "Sn -2.01 1.89 1.45", "Sn 2.01 1.89 1.45", "Sn -2.01 -2.34 1.36", "Sn 2.02 -2.35 1.36", "Se 2.10 2.41 -1.23", "Se -2.10 2.41 -1.23", "Se 2.14 -2.11 -1.32", "Se -2.14 -2.11 -1.32"]}], "lowest_neutral_shapes_of_the_search": [{"method": "r²SCAN+rVV10, roughly, in the small cell", "above_the_lowest_eV": 0.0, "net_spin_μB": 1, "structure": "One As lies 0.16 Å inwards and 0.08 Å sideways from a site of Se, with 3 Sn at 2.68 and 2.79 (×2) Å."}, {"method": "r²SCAN+rVV10, roughly, in the small cell", "above_the_lowest_eV": 0.04, "net_spin_μB": 1, "structure": "One As lies 0.27 Å outwards and 0.12 Å sideways from a site of Se, with 3 Sn at 2.71, 2.76 and 2.80 Å."}], "run_times": ["r²SCAN+rVV10 single point in our DFT code (48 atoms): 23 s on 4 vCPUs (AMD EPYC).", "r²SCAN+rVV10 rough relaxations of the search, up to eight in turn, in our DFT code, 19 runs (48 atoms): 66 to 2,411 s each on 4 vCPUs (AMD EPYC 9755).", "relaxations with a learned potential, and not DFT (48 atoms): 5 s on one shared H100.", "r²SCAN+rVV10 single point in our DFT code, 5 runs (100 atoms): 43 to 219 s each on 16 vCPUs (AMD EPYC, AMD EPYC 9755).", "r²SCAN+rVV10 relaxation in our DFT code, 14 runs (100 atoms): 137 to 843 s each on 16 vCPUs (AMD EPYC 9755, Intel Xeon 6975P-C).", "HSE06 single point in our DFT code (100 atoms): 12 s on one H200.", "HSE06 relaxation in our DFT code, 8 runs (100 atoms): 14 to 47 s each on one H100.", "HSE06 search for a lower electronic state in our DFT code, 4 runs (100 atoms): 38 to 50 s each on one H100.", "r²SCAN+rVV10 search for a lower electronic state in our DFT code, 4 runs (100 atoms): 218 to 455 s each on 16 vCPUs (AMD EPYC 9755, Intel Xeon 6975P-C).", "screened hybrid single point in our DFT code (100 atoms): 36 s on one H200.", "screened hybrid single point with a search for a lower electronic state in our DFT code, 3 runs (100 atoms): 49 to 108 s each on one H100.", "rev-vdW-DF2 single point in our DFT code (100 atoms): 33 s on 16 vCPUs (AMD EPYC).", "rev-vdW-DF2 relaxation with a search for a lower electronic state in our DFT code, 3 runs (100 atoms): 143 to 406 s each on 16 vCPUs (AMD EPYC 9755).", "r²SCAN+rVV10 spin–orbit single point in our DFT code (100 atoms): 15 s on one H200.", "r²SCAN+rVV10 spin–orbit single point with a search for a lower electronic state in our DFT code, 3 runs (100 atoms): 15 to 33 s each on one H100."]}